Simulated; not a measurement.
{"formula": "EuPtGe3", "space_group": "I4mm", "property": "altermagnetism and spin splitting", "method": {"name": "r²SCAN", "program": "dft", "known_error": "Its classing of a given order agreed with a second analysis for all 137 antiferromagnets in our tests, so it is as sure as the calculated order and structure."}, "notes": ["The values leave out spin–orbit coupling.", "The remaining notes are on the crystal's structure and ground state.", "r²SCAN puts Eu's filled 4f levels too high, which narrows the gap of a compound of divalent Eu or closes it, and its volume can be 5% too small.", "r²SCAN can choose the wrong magnetic order in a metal."], "structure": {"cell": {"a": 4.479, "c": 10.023}, "sites": [["Eu", "2a", 0, 0, 0], ["Pt", "2a", 0, 0, 0.3499], ["Ge", "2a", 0, 0, 0.594], ["Ge", "4b", 0, 0.5, 0.2408]], "relaxed_in": "r²SCAN", "starting_structure": "a measured one from the Crystallography Open Database"}, "values": {"is_altermagnet": false, "largest_spin_moment_within_a_sphere_μB": 6.81}, "ground_state": {"method": "r²SCAN", "program": "dft", "energy_above_hull_meV_per_atom": 0, "magnetic_order": "antiferromagnetic"}, "notes_on_the_results": {"notes": ["In the calculated order, spins are parallel out to 4.48 Å, and opposed in all of the Eu–Eu pairs at 5.93 Å and in none at 6.33 Å. The real crystal's pattern can be another.", "It isn't an altermagnet, since a translation takes one spin's atoms to the other's, which makes the two spins' bands the same at every k-point. None of the orders that were searched is one."]}}